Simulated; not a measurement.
{"material": "YSn₃ on AlN(000-1)", "family": "contacts to nitride semiconductors", "design": {"semiconductor": "AlN", "face": "(000-1)", "contact": "YSn3"}, "name": "YSn₃ on AlN(000-1)", "semiconductor": "AlN", "semiconductor_face": "(000-1)", "contact": "YSn3", "contact_structure": "relaxed from COD 4343790", "contact_space_group": "Pm-3m", "spin": "none, so any magnetic order is left out", "terminating_element": null, "segregated_element": null, "method": "Periodic cells of alternating semiconductor and contact, each with two interfaces and its own orientation of the contact, which takes the strain. The learned potential PET-MAD chose each cell's endings and arrangement. Our DFT code then relaxed all but the semiconductor's middle in r²SCAN (PAW, 480 eV). A barrier joins r²SCAN's Fermi level to the bulk's HSE06 band edges through the electrostatic potential in that middle, with spin–orbit coupling in the valence edge. It is the named face's, and the interface energy is the mean of that face's and the opposite one's. The interface energy is against the bulk semiconductor and the strained contact, whose strain energy is the learned potential's, at the chemical potentials given, which are in the middle of any range that is left free, and against the pure element for any added atoms. That with no reservoir has each cell at the potentials that favour it least, of those that the two crystals allow. A relaxation has settled once its forces are under 0.12 eV/Å and the next step promises under 0.03 eV, or once they are under 0.35 eV/Å and two steps have gained under 0.03 eV.", "check_against_measurements": {"summary": "This method failed its comparison with measurements on such contacts. Against published electron barriers of 13 contacts on GaN and AlN, it was 1.16 eV off (root mean square), though studies of n-type and p-type layers differ by more than that among themselves. Within one study, the difference between two contacts was 1.00 eV off, which is worse than the 0.42 eV of predicting none. AlGaN₂, BN, most compounds and interface energies are unchecked. That comparison came before the search was made to favour stoichiometric faces, and a rerun of most of its cases was still worse than predicting none. The calculated gaps of GaN and AlN are 3.15 and 5.61 eV, against a measured 3.43 (Liu et al., MRS Proceedings) and 6.02 (Physical Review B 82, 075208, 2010). So these values are this method's, and aren't known to be a real contact's.", "properties": {}}, "notes": ["with one cell, the barrier is that of the arrangement found, and another search could give a different one", "on this polar face the barrier is rough, as the potential's slope in the semiconductor's middle is followed in a straight line to the face", "every interface is clean and at 0 K; the search lets the outer 3 to 4 Å of each crystal mix, which for a reactive metal can take up most or all of the contact, as that may be only 11 Å thick", "the search is short and can miss the lowest arrangement, and the barriers have no image lowering or band bending", "the k-mesh is shifted to leave out the zone's centre, so states at a band's very edge aren't sampled; a negative barrier means that the Fermi level lies in the band, and its size is rough", "VASP supplied the band edges' small steps from the k-mesh to the true extrema, and the spin–orbit shift", "in choosing the cells, any more or less N than a stoichiometric face has was priced at whichever end of the semiconductor's range of chemical potentials favours it least", "the search could add or remove outer atoms, so the element that meets the contact needn't be the one that usually ends this face"], "electron_barrier_eV": 1.92, "hole_barrier_eV": 3.69, "hse06_band_gap_eV": 5.61, "interface_energy_J_per_m2": 0.95, "interface_energy_with_no_reservoir_J_per_m2": 1.43, "values_are": "means over the cells", "cells_without_a_result": 0, "barrier_standard_error_eV": 0.27, "barrier_standard_error_is": "from the 0.27 eV by which such a contact's cells usually scatter", "chemical_potentials_against_the_elements_eV": {"Al": -1.63, "N": -1.63, "Y": -1.0, "Sn": -0.33}, "cells": [{"contact_face": "(111)", "contact_strains_percent": [-6.5, -6.5], "area_angstrom2": 33.4, "formula": "Al36N36Sn15Y7", "electron_barrier_eV": 1.92, "hole_barrier_eV": 3.69, "interface_energy_J_per_m2": 0.95, "rough_electron_barrier_at_the_opposite_face_eV": 1.89, "k_mesh": [6, 6, 1], "largest_force_eV_per_angstrom": 0.098, "relaxation_settled": true, "thickest_mixed_layer_angstrom": 0.0, "contact_atoms": 22, "contact_atoms_over_3.6_angstrom_from_the_semiconductors": 16, "structure_from_the_learned_potential": {"lattice_angstrom": [[6.212, 0.0, 0.0], [3.106, 5.38, 0.0], [-3.033, -2.356, 39.946]], "species": ["Sn", "Sn", "Sn", "Y", "Y", "Sn", "Sn", "Sn", "Al", "Al", "Al", "Al", "N", "N", "N", "N", "Al", "Al", "Al", "Al", "N", "N", "N", "N", "Al", "Al", "Al", "Al", "N", "N", "N", "N", "Al", "Al", "Al", "Al", "N", "N", "N", "N", "Al", "Al", "Al", "Al", "N", "N", "N", "N", "Al", "Al", "Al", "Al", "N", "N", "N", "N", "Al", "Al", "Al", "Al", "N", "N", "N", "N", "Al", "Al", "Al", "Al", "N", "N", "N", "N", "Al", "Al", "Al", "Al", "N", "N", "N", "N", "Y", "Y", "Sn", "Sn", "Sn", "Y", "Y", "Sn", "Sn", "Sn", "Y", "Sn", "Sn", "Sn"], "cartesian_positions_angstrom": [[1.272, 1.051, -16.276], [4.527, 0.997, -16.719], [6.058, 3.644, -16.717], [3.01, 3.635, -15.767], [6.234, 5.364, -14.074], [4.683, 2.673, -13.095], [0.005, 0.013, -13.029], [1.54, 2.676, -13.03], [4.648, 2.697, -10.314], [1.568, 2.696, -10.29], [3.108, 5.365, -10.288], [3.107, 0.0, -9.857], [4.681, 0.912, -9.661], [6.211, 3.561, -9.662], [1.533, 0.909, -9.653], [3.111, 3.584, -9.655], [3.108, 3.585, -7.749], [6.212, 3.55, -7.72], [4.691, 0.916, -7.719], [1.524, 0.914, -7.716], [6.214, 5.378, -7.252], [7.77, 2.692, -7.163], [3.107, 5.373, -7.164], [4.656, 2.692, -7.161], [0.001, -0.006, -5.249], [7.77, 2.693, -5.249], [6.214, 5.379, -5.272], [4.656, 2.692, -5.248], [4.655, 0.893, -4.701], [6.212, 3.591, -4.701], [1.558, 0.893, -4.702], [3.106, 3.585, -4.685], [4.659, 0.897, -2.781], [6.212, 3.586, -2.781], [1.553, 0.897, -2.781], [3.106, 3.586, -2.781], [0.0, 0.0, -2.193], [7.765, 2.69, -2.193], [6.212, 5.38, -2.193], [4.659, 2.69, -2.193], [0.0, 0.0, -0.294], [7.765, 2.69, -0.294], [6.212, 5.38, -0.294], [4.659, 2.69, -0.294], [4.659, 0.897, 0.294], [6.212, 3.586, 0.294], [1.553, 0.897, 0.294], [3.106, 3.586, 0.294], [4.659, 0.897, 2.193], [6.212, 3.586, 2.193], [1.553, 0.897, 2.193], [3.106, 3.586, 2.193], [0.0, 0.0, 2.781], [7.765, 2.69, 2.781], [6.212, 5.38, 2.781], [4.659, 2.69, 2.781], [0.001, 0.0, 4.671], [7.764, 2.69, 4.669], [6.212, 5.378, 4.669], [4.661, 2.69, 4.669], [4.657, 0.896, 5.281], [6.212, 3.586, 5.29], [1.555, 0.897, 5.282], [3.106, 3.584, 5.28], [3.106, 3.575, 7.158], [4.646, 0.903, 7.158], [1.564, 0.904, 7.159], [6.211, 3.586, 7.176], [6.212, 0.0, 7.754], [4.653, 2.687, 7.797], [3.106, 0.003, 7.797], [1.558, 2.689, 7.8], [6.209, 0.008, 9.589], [4.677, 2.695, 9.681], [7.749, 2.701, 9.687], [6.214, 5.352, 9.683], [6.212, 3.576, 10.249], [4.66, 0.891, 10.387], [1.549, 0.9, 10.392], [3.107, 3.592, 10.401], [3.109, 1.764, 12.085], [0.053, -0.058, 12.3], [6.057, 3.713, 12.518], [8.217, 3.753, 14.69], [1.964, 0.546, 14.891], [5.114, 1.978, 15.045], [8.042, 3.798, 18.169], [3.419, 1.121, 17.538], [4.941, 3.893, 17.391], [6.538, 1.102, 17.633], [5.042, 5.517, 20.186], [8.208, 5.501, 20.978], [6.66, 2.81, 20.976], [3.654, 2.742, 20.528]]}, "structure_relaxed_in_r2scan": {"lattice_angstrom": [[6.212, 0.0, 0.0], [3.106, 5.38, 0.0], [-3.419, -2.075, 40.17]], "species": ["Sn", "Sn", "Sn", "Y", "Y", "Sn", "Sn", "Sn", "Al", "Al", "Al", "Al", "N", "N", "N", "N", "Al", "Al", "Al", "Al", "N", "N", "N", "N", "Al", "Al", "Al", "Al", "N", "N", "N", "N", "Al", "Al", "Al", "Al", "N", "N", "N", "N", "Al", "Al", "Al", "Al", "N", "N", "N", "N", "Al", "Al", "Al", "Al", "N", "N", "N", "N", "Al", "Al", "Al", "Al", "N", "N", "N", "N", "Al", "Al", "Al", "Al", "N", "N", "N", "N", "Al", "Al", "Al", "Al", "N", "N", "N", "N", "Y", "Y", "Sn", "Sn", "Sn", "Y", "Y", "Sn", "Sn", "Sn", "Y", "Sn", "Sn", "Sn"], "cartesian_positions_angstrom": [[1.34, 1.015, -16.512], [4.565, 0.97, -16.822], [6.104, 3.613, -16.831], [3.055, 3.611, -15.738], [6.216, 5.374, -14.155], [4.667, 2.697, -13.031], [-0.003, 0.02, -13.019], [1.53, 2.68, -13.039], [4.642, 2.7, -10.314], [1.57, 2.7, -10.324], [3.106, 5.363, -10.311], [3.106, 0.001, -10.092], [4.666, 0.902, -9.666], [6.213, 3.578, -9.669], [1.547, 0.903, -9.668], [3.105, 3.588, -9.653], [3.106, 3.587, -7.768], [6.212, 3.572, -7.757], [4.671, 0.906, -7.755], [1.54, 0.905, -7.756], [6.212, 5.38, -7.191], [7.765, 2.691, -7.163], [3.106, 5.379, -7.163], [4.658, 2.691, -7.162], [0.0, -0.0, -5.267], [7.765, 2.69, -5.267], [6.212, 5.38, -5.279], [4.658, 2.691, -5.266], [4.657, 0.895, -4.683], [6.212, 3.589, -4.682], [1.555, 0.896, -4.682], [3.106, 3.587, -4.679], [4.659, 0.897, -2.781], [6.212, 3.586, -2.781], [1.553, 0.897, -2.781], [3.106, 3.586, -2.781], [0.0, 0.0, -2.193], [7.765, 2.69, -2.193], [6.212, 5.38, -2.193], [4.659, 2.69, -2.193], [0.0, 0.0, -0.294], [7.765, 2.69, -0.294], [6.212, 5.38, -0.294], [4.659, 2.69, -0.294], [4.659, 0.897, 0.294], [6.212, 3.586, 0.294], [1.553, 0.897, 0.294], [3.106, 3.586, 0.294], [4.659, 0.897, 2.193], [6.212, 3.586, 2.193], [1.553, 0.897, 2.193], [3.106, 3.586, 2.193], [0.0, 0.0, 2.781], [7.765, 2.69, 2.781], [6.212, 5.38, 2.781], [4.659, 2.69, 2.781], [0.0, -0.001, 4.681], [7.763, 2.69, 4.68], [6.212, 5.375, 4.681], [4.662, 2.689, 4.681], [4.658, 0.896, 5.27], [6.212, 3.584, 5.282], [1.555, 0.896, 5.269], [3.107, 3.584, 5.268], [3.107, 3.573, 7.163], [4.648, 0.899, 7.166], [1.566, 0.901, 7.164], [6.213, 3.582, 7.192], [6.214, -0.002, 7.729], [4.652, 2.684, 7.765], [3.105, 0.002, 7.768], [1.563, 2.684, 7.768], [6.21, 0.005, 9.582], [4.673, 2.688, 9.678], [7.756, 2.695, 9.683], [6.214, 5.352, 9.68], [6.213, 3.57, 10.186], [4.664, 0.887, 10.326], [1.55, 0.896, 10.332], [3.111, 3.591, 10.345], [3.114, 1.729, 12.141], [0.052, -0.071, 12.304], [6.1, 3.732, 12.489], [8.217, 3.863, 14.731], [2.008, 0.621, 14.974], [5.123, 2.095, 15.031], [8.114, 3.793, 18.24], [3.467, 1.128, 17.592], [4.981, 3.922, 17.456], [6.538, 1.145, 17.675], [5.055, 5.592, 20.273], [8.218, 5.586, 21.02], [6.676, 2.879, 21.013], [3.671, 2.808, 20.67]]}}], "notes_on_the_results": {"notes": ["the search could add or remove atoms at the chemical potentials given, as if from a reservoir, and the interface energy includes what that gained; had the two crystals been their only source, with pure elements left over, the same cells would give 1.43 J/m², or less if those elements reacted in turn"]}, "run_times": ["structure search with the learned potential PET-MAD (94 atoms): 340 s on 16 vCPUs (Intel Xeon).", "r²SCAN relaxation in our DFT code (94 atoms): 289 s on 16 vCPUs (Intel Xeon).", "r²SCAN single point in our DFT code (94 atoms): 283 s on 16 vCPUs (Intel Xeon)."]}